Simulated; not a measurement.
{"formula": "SrCuScSe3", "space_group": "P2_1/m", "property": "Seebeck coefficient against doping and temperature", "of": {"carriers": "electrons"}, "method": {"name": "Boltzmann equation at a constant relaxation time, on HSE06's bands with spin–orbit coupling, as our own script fitted them to its levels and r²SCAN's", "program": "The DFT code and BoltzTraP2 26.3.1", "known_error": "In our tests on 16 doped crystals with gaps under 1 eV in r²SCAN, it missed 66 measured coefficients by 20 μV/K in the median, and nine in ten by under 70."}, "notes": ["BoltzTraP2 interpolated the bands from 387 k-points that symmetry leaves distinct, and misses further points near the edges by about 1 meV.", "Each mass is that of one parabolic band with as many electrons and the same conductivity or Seebeck coefficient.", "While one sign of carrier conducts, the coefficient depends on how the relaxation time changes with energy, and not on its length. The second set of values has scattering in proportion to the density of states, which in doped crystals missed measurements by more, nearly always falling short, and sometimes had the wrong sign.", "The highest power factor is sought among the dopings of 10¹⁷ to 10²¹ per cm³ that give the coefficient the carriers' own sign, and leave the Fermi level within 0.5 eV of the gap.", "Doping only moves the Fermi level in the static crystal's bands, which is crude at 10²¹ per cm³. Phonon drag and polarons are left out, and whether the crystal can be so doped or so heated isn't calculated.", "The remaining notes are on the crystal's structure and ground state.", "r²SCAN puts Cu's and Ag's filled d levels too high, so such a compound's gap is typically 0.6 to 1.1 eV too narrow, and can close."], "caution": "Some of these results are doubtful; see the notes after them.", "structure": {"cell": {"a": 8.25, "b": 3.975, "c": 8.936, "beta": 105.5}, "sites": [["Sr", "2e", 0.1986, 0.25, 0.2465], ["Cu", "2e", 0.0796, 0.25, 0.5853], ["Sc", "2e", 0.676, 0.25, 0.1618], ["Se", "2e", 0.1067, 0.25, 0.8649], ["Se", "2e", 0.5533, 0.25, 0.8432], ["Se", "2e", 0.7656, 0.25, 0.4726]], "relaxed_in": "r²SCAN", "starting_structure": "a calculated one from the Open Quantum Materials Database"}, "values": {"net_doping_per_cm3": [1e+18, 1e+19, 1e+20, 1e+21], "seebeck_coefficient_microvolt_per_K": {"300 K": [-499, -300, -108, -14], "600 K": [-558, -360, -164, -31], "900 K": [-592, -396, -199, -47]}, "seebeck_coefficient_with_scattering_by_density_of_states_microvolt_per_K": {"300 K": [-490, -293, -102, 10], "600 K": [-550, -352, -155, 9], "900 K": [-581, -384, -185, 1]}, "seebeck_coefficient_by_axis_microvolt_per_K": {"best conducting": {"300 K": [-499, -301, -108, -17], "600 K": [-559, -361, -165, -37], "900 K": [-593, -398, -201, -56]}, "second": {"300 K": [-499, -300, -107, -9], "600 K": [-558, -359, -162, -19], "900 K": [-591, -393, -195, -29]}, "third": {"300 K": [-463, -266, -88, -47], "600 K": [-533, -335, -144, -97], "900 K": [-500, -384, -196, -221]}}, "conductivity_over_relaxation_time_1e18_per_ohm_m_s": {"300 K": [0.052, 0.52, 5.1, 37], "600 K": [0.05, 0.5, 4.9, 36], "900 K": [0.048, 0.48, 4.7, 35]}, "conductivity_over_relaxation_time_by_axis_1e18_per_ohm_m_s": {"best conducting": {"300 K": [0.091, 0.91, 8.9, 69], "600 K": [0.088, 0.88, 8.6, 69], "900 K": [0.085, 0.84, 8.3, 67]}, "second": {"300 K": [0.065, 0.65, 6.3, 41], "600 K": [0.062, 0.62, 6.0, 40], "900 K": [0.059, 0.59, 5.7, 38]}, "third": {"300 K": [0.00048, 0.0046, 0.035, 0.21], "600 K": [0.00036, 0.0035, 0.031, 0.24], "900 K": [0.00033, 0.0031, 0.029, 0.33]}}, "undoped_seebeck_coefficient_microvolt_per_K": {"600 K": -256, "900 K": -206}, "undoped_seebeck_coefficient_with_scattering_by_density_of_states_microvolt_per_K": {"600 K": -604, "900 K": -492}, "undoped_seebeck_coefficient_by_axis_microvolt_per_K": {"best conducting": {"600 K": -28, "900 K": -45}, "second": {"600 K": -948, "900 K": -695}, "third": {"600 K": 976, "900 K": 759}}, "undoped_conductivity_over_relaxation_time_1e18_per_ohm_m_s": {"600 K": 3.6e-05, "900 K": 0.0036}, "undoped_conductivity_over_relaxation_time_by_axis_1e18_per_ohm_m_s": {"best conducting": {"600 K": 7.4e-05, "900 K": 0.0074}, "second": {"600 K": 3.1e-05, "900 K": 0.0031}, "third": {"600 K": 3.4e-06, "900 K": 0.00032}}, "undoped_carriers_of_each_sign_per_cm3": {"600 K": 450000000000000.0, "900 K": 4.8e+16}, "fermi_level_above_the_conduction_band_bottom_eV": {"300 K": [-0.09, -0.03, 0.06, 0.48], "600 K": [-0.23, -0.11, 0.04, 0.46], "900 K": [-0.38, -0.2, 0.0, 0.45]}, "conductivity_mass_in_electron_masses": {"300 K": [0.54, 0.54, 0.55, 0.77], "600 K": [0.56, 0.56, 0.58, 0.78], "900 K": [0.59, 0.59, 0.6, 0.8]}, "seebeck_mass_in_electron_masses": {"300 K": [1.0, 1.0, 0.85, 0.47], "600 K": [0.83, 0.82, 0.75, 0.51], "900 K": [0.73, 0.72, 0.68, 0.53]}, "highest_power_factor_over_relaxation_time_1e10_W_per_m_K2_s": {"300 K": 6.9, "600 K": 13, "900 K": 19}, "doping_at_that_power_factor_per_cm3": {"300 K": 5e+19, "600 K": 9e+19, "900 K": 1e+20}, "seebeck_coefficient_at_that_power_factor_microvolt_per_K": {"300 K": -169, "600 K": -170, "900 K": -170}, "gap_of_these_bands_eV": 1.27}, "ground_state": {"method": "r²SCAN", "program": "dft", "energy_above_hull_meV_per_atom": 6, "magnetic_order": "none"}, "notes_on_the_results": {"notes": ["The bands are r²SCAN's, corrected by a fit to HSE06's own levels at 38 k-points. Near the edges the fit misses a point that is left out of it by about 4 meV, on average.", "The bands have a gap of 1.27 eV, against a gap of 0.62 eV in r²SCAN with spin–orbit coupling.", "Within 0.3 eV of their bottom, the conduction bands have minima at the zone-boundary point k = (0, 0, 0.5) (one valley). Here k is in the reciprocal axes of the conventional cell. Valleys with a barrier of under 15 meV between them count as one.", "The undoped values hang on the gap, and the coefficient above all on the assumption that electrons and holes have the same relaxation time. At 600 and 900 K they hold only for a perfect crystal, since a real one's defects can outnumber so few carriers. At 600 K the coefficient can be tens of μV/K off, since the sums count no state over 18 kT from the Fermi level. At 300 K the gap is too wide for the sums to give them.", "The values without an axis are for grains of all orientations side by side. In so low a symmetry the axes are the conductivity's principal ones, which are found anew at each doping and temperature. It can conduct under 5% as well along the third as it does at best, so the coefficient there is of little use, and a few carriers of the other sign can set it.", "The remaining notes are on the crystal's structure and ground state.", "The crystal lies 6 meV per atom above another structure of this formula, one from OQMD in space group Cmcm."]}, "run_times": {"this_property": ["r²SCAN+SOC single point with band energies, 8 runs (12 atoms, 72 k-points): from 19 s (bands at 8 k-points) to 95 s (bands at 82 k-points) on 16 vCPUs, summing to 6.6 min.", "Gaussian-process model of a hybrid's correction to the bands, 3 runs: 2 s each on 4 vCPUs, summing to 6 s.", "HSE06+SOC single point with band energies, 4 runs (12 atoms, 18 k-points, light settings): from 1.7 min (bands at 6 k-points) to 2.7 min (bands at 9 k-points) on 32 vCPUs (Intel Xeon), summing to 8.5 min.", "BoltzTraP2, band interpolation and Boltzmann transport (12 atoms, 7 bands, 387 irreducible k-points): 5 s on 4 vCPUs (AMD EPYC).", "BoltzTraP2, band interpolation and search for valleys (12 atoms, 7 bands, 387 irreducible k-points): 3 s on 4 vCPUs (AMD EPYC).", "Together these used 6.3 vCPU-hours."]}}